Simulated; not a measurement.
{"formula": "InIrO4", "space_group": "P2_1/c", "property": "effective masses", "method": {"name": "HSE06 without spin–orbit coupling or phonons, as the bare bands' conductivity masses, averaged over each edge's carriers at 300 K", "program": "dft"}, "notes": ["Holes at 300 K, from the DFT code's levels in HSE06, without spin–orbit coupling, which isn't set up here for magnets. The sums are on a k-mesh of 1,152 points, which is filled where there are carriers. HSE06's levels were found at 119 distinct points, and give a gap of 0.87 eV.", "Spin–orbit coupling on its heavy atoms can change the masses markedly.", "The remaining notes are on the crystal's structure and ground state.", "Without a U, r²SCAN can turn an insulating oxide or halide with moments into a metal.", "The magnetic orders were compared without spin–orbit coupling, which is strong on Ir, and can change which is lowest.", "r²SCAN can give a metal moments that are too large, or that the real one lacks, and can choose the wrong order."], "caution": "Some of these results are doubtful; see the notes after them.", "values": {"electron_mass_mₑ": 1.4, "electron_mass_in_the_lightest_direction_mₑ": 0.78, "electron_mass_in_the_heaviest_direction_mₑ": "over 50", "electron_density_of_states_mass_mₑ": 3.3, "effective_density_of_conduction_states_at_300_K_per_cm3": 1.5e+20, "hole_mass_mₑ": 1.5, "hole_mass_in_the_lightest_direction_mₑ": 1.1, "hole_mass_in_the_heaviest_direction_mₑ": 2.2, "hole_density_of_states_mass_mₑ": 1.5, "effective_density_of_valence_states_at_300_K_per_cm3": 4.8e+19}, "structure": {"cell": {"a": 5.742, "b": 4.682, "c": 5.547, "beta": 108.93}, "sites": [["In", "2a", 0, 0, 0], ["Ir", "2d", 0.5, 0, 0.5], ["O", "4e", 0.1693, 0.1601, 0.3713], ["O", "4e", 0.3708, 0.7105, 0.674]], "relaxed_in": "r²SCAN", "starting_structure": "a calculated one from the Open Quantum Materials Database"}, "ground_state": {"method": "r²SCAN", "program": "dft", "energy_above_hull_meV_per_atom": 24, "magnetic_order": "antiferromagnetic"}, "notes_on_the_results": {"notes": ["Electrons at 300 K, from the DFT code's levels in HSE06, without spin–orbit coupling, which isn't set up here for magnets. The sums are on a k-mesh of 3,024 points, which is filled where there are carriers. HSE06's levels were found at 359 distinct points, and give a gap of 0.87 eV.", "Over all their valleys, the conductivity mass is 0.78 mₑ along b, 1.13 along c and 72 normal to the bc plane, with a harmonic mean of 1.38. The density-of-states mass is 3.27 mₑ, and so the complexity factor is 3.6, which is that mass over the conductivity mass's harmonic mean in all three directions, both unrounded, to the power 3/2. Somewhere among the calculated states within 0.1 eV of the edge, the band meets the next of its spin.", "A mass over 50 mₑ is only rough.", "The magnetic cell is twice as large as the crystal's primitive cell. That folds the bands, so the next band can be the same one, brought from another wavevector.", "In these bands the largest site moment is 0.80 μB, against r²SCAN's 0.58 μB. The masses are averaged over any magnetic domains, with the moments held in their order, which a real crystal may have lost at 300 K.", "Over all their valleys, the conductivity mass is 1.15 mₑ at 32° from the normal to the bc plane, 1.48 at 32° from c and 2.20 along b, with a harmonic mean of 1.50. The density-of-states mass is 1.54 mₑ, and so the complexity factor is 1.0, which is that mass over the conductivity mass's harmonic mean in all three directions, both unrounded, to the power 3/2. Among the calculated states within 0.1 eV of the edge, the next band of its spin lies at least 0.48 eV lower at the same wavevector.", "HSE06 can hold up moments and open a false gap in a compound of a 4d or 5d metal that is really a metal, as many ruthenates and molybdates are.", "The remaining notes are on the crystal's structure and ground state.", "By the formula's charges, its Ir has four 5d electrons, and in an octahedron spin–orbit coupling usually leaves such an ion with no moment (J = 0). So the real crystal may well have no moments on Ir, and no order of them. In our tests K₂OsBr₆ and Ba₂YIrO₆ kept their moments even with the coupling, though both are really non-magnetic (Warzanowski et al., doi:10.1103/PhysRevB.108.125120, 2023; and Hammerath et al., arXiv:1707.06027, 2017)."], "on_the_method": {"known_error": "We have no test on magnets or on so narrow a gap, and in our tests on 15 crystals without moments and with gaps over 1 eV, HSE06's electron masses were typically 10% from the measured ones, while holes' are less sure."}}, "run_times": {"this_property": ["HSE06 single point with band energies, 69 runs (24 atoms, 60 k-points, spin-polarised): from 7.6 min (bands at 5 k-points) to 17 min (bands at 6 k-points) on 16 vCPUs (AMD EPYC), summing to 14 h.", "HSE06 single point with band energies (24 atoms, 60 k-points, bands at 3 k-points, spin-polarised): 5.0 min on 32 vCPUs (AMD EPYC).", "PBEsol+U single point, 7 runs (24 atoms, 8 k-points, spin-polarised): 6 to 60 s each on 4 vCPUs (AMD EPYC), summing to 2.3 min.", "PBEsol+U search for the lowest filling of the orbitals (24 atoms, 8 k-points, spin-polarised, light settings): 39 s on 4 vCPUs (AMD EPYC).", "Together these used 231 vCPU-hours."]}}